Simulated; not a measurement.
{"formula": "C7H7ClCuN", "space_group": "P2_1/c", "property": "Bader charges", "method": {"name": "r²SCAN+rVV10, with Bader's analysis of the density", "program": "our DFT code", "known_error": "In our tests on over 100 crystals, our DFT code's and VASP's mean charges of an element differed by 0.01 e in the median, and by about 0.3 e at most, in perchlorates, where our DFT code's match a calculation with all the electrons."}, "notes": ["Sites are numbered by element in the order of the structure's list, and are given only where an element's atoms differ by 0.05 e or more.", "A Bader charge is not an oxidation state: in a salt it's usually smaller, and in an alloy it also counts how the atoms share the space.", "Our own script averages the atoms' charges, and gives any maximum of the density on a bond between two like atoms of a non-metal or metalloid to those atoms.", "The remaining notes are on the crystal's structure and ground state.", "r²SCAN binds monovalent Cu in halides too weakly against divalent Cu and the metal, by 0.3 to 0.5 eV for each Cu atom in our tests against measurement. So it makes the real CuCl, CuBr and CuI unstable, and halides with less Cu too stable.", "r²SCAN+rVV10 puts Cu's and Ag's filled d levels too high, so such a compound's gap is typically 0.6 to 1.1 eV too narrow, and can close."], "structure": {"cell": {"a": 7.858, "b": 9.354, "c": 10.476, "beta": 109.89}, "sites": [["N", "4e", 0.1641, 0.0112, 0.2879], ["H", "4e", 0.036, 0.5717, 0.1352], ["H", "4e", 0.1118, 0.7073, 0.5231], ["H", "4e", 0.198, 0.2195, 0.5852], ["H", "4e", 0.2793, 0.0594, 0.8005], ["H", "4e", 0.341, 0.5646, 0.6971], ["H", "4e", 0.4861, 0.1308, -0.0092], ["H", "4e", 0.5238, 0.2448, 0.1406], ["Cu", "4e", 0.3531, 0.1219, 0.4248], ["C", "4e", 0.0079, 0.5098, 0.2131], ["C", "4e", 0.0721, 0.6463, 0.5963], ["C", "4e", 0.1076, 0.1455, 0.9073], ["C", "4e", 0.1449, 0.0649, 0.8072], ["C", "4e", 0.2014, 0.5674, 0.6934], ["C", "4e", 0.2457, 0.2247, 0.0127], ["C", "4e", 0.4315, 0.2085, 0.0436], ["Cl", "4e", 0.3921, 0.5748, 0.1177]], "relaxed_in": "r²SCAN+rVV10", "starting_structure": "a measured one from the Crystallography Open Database"}, "values": {"mean_charges_e": {"N": -1.33, "H": 0.08, "Cu": 0.76, "C": 0.1, "Cl": -0.67}, "charges_of_unlike_sites_e": {"C1": 0.51, "C2": -0.02, "C3": -0.01, "C4": -0.03, "C5": 0.52, "C6": -0.13, "C7": -0.15}, "mean_basin_volumes_Å3": {"N": 13.7, "H": 6.6, "Cu": 12.9, "C": 10.5, "Cl": 30.6}}, "ground_state": {"method": "r²SCAN+rVV10", "program": "our DFT code", "energy_above_hull_meV_per_atom": 216, "magnetic_order": "none"}, "notes_on_the_results": {"notes": ["The basins leave out 2% of the cell, where the density is under 0.001 electrons per bohr³."]}, "run_times": {"this_property": ["Our DFT code, r²SCAN+rVV10 single point with Bader charges (68 atoms, 48 k-points): 40 s on 16 vCPUs (AMD EPYC)."]}}